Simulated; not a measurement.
{"material": "amorphous SiO₂/largely crystalline HfO₂ with an oxide layer of 75% Ca and 25% V", "family": "dipole layers between amorphous silica and largely crystalline hafnia", "design": {"dopant": "Ca", "codopant": "V", "share": 25}, "added_cations_1e14_per_cm2": {"Ca": 5.44, "V": 1.81}, "method": "Learned potentials made this structure. NEP89 quenched the two films, and PET-MAD relaxed them, and then, with every mass set to 25 u, melted the middle of the stack at 5000 K, held it at 3200 K for 4.5 ps, cooled it to 1400 K in 9 ps and then to 100 K, and relaxed it. r²SCAN at 500 eV (PAW, Γ point, dipole correction) then relaxed it for up to 12 steps, towards 0.12 eV/Å. Atoms tagged 0 stayed where the potentials put them, and those tagged 2 moved as one body. The undoped stacks' and crystalline oxides' values were calculated beforehand in the DFT code, with the same PAW files. A threshold shift is the vacuum step of a blank, which is the same stack with a layer of HfO₂, less this stack's.", "check_against_measurements": "This method missed its check: for six elements, differences between mean shifts were 0.32 V off, where 0.25 was allowed and predicting no change gives 0.44. That supports a large change's direction, and not its size. The other quantities are unchecked. No measured shift was compared for Ca. No measured shift was compared for V.", "limits": "There is no silicon channel, gate metal or fixed charge, and the layer was put at the interface by hand. The potentials have no explicit long-range electrostatics. PET-MAD's energies favour large dipoles more than r²SCAN's do, so it probably exaggerates differences between layers. The slab's free faces can set its gap. The melt's height is fixed by an assumed volume for each oxide, which the added thickness mostly repeats.", "note": "This is one small glass. Its step scatters from glass to glass by 0.6 to 1.2 V, depending on the layer, so only the mean of many is a prediction. A state's shares are as the DFT code divides it among the atoms, and another division would give other shares.", "zero_of_the_shifts": "The blank only adds HfO₂ to HfO₂, which should shift nothing, yet its vacuum step lies 0.26 ± 0.05 V from that of the stack with no layer, for an unknown cause. So the zero of these shifts is unsure by about that much, and those from the blank were mostly more negative than the measured ones.", "threshold_shift_of_all_cells_V": {"mean": -0.585, "standard_error": 0.078, "cells": 127, "mean_from_the_stack_with_no_layer": -0.326}, "r2SCAN": {"vacuum_step_hafnia_less_silica_eV": -0.791, "slab_gap_eV": 2.531, "highest_filled_state_shares": {"O": 0.93, "Si": 0.0, "Hf": 0.04, "V": 0.0, "Ca": 0.03}, "lowest_empty_state_shares": {"O": 0.28, "Si": 0.01, "Hf": 0.01, "V": 0.69, "Ca": 0.02}, "threshold_shift_V": -0.225, "largest_force_left_eV_per_angstrom": 0.078, "dopants": {"Ca": {"effective_coordination_number": 4.78, "oxygen_bond_angstrom": 2.361, "share_of_its_oxygens_on_Si": 0.3, "share_of_its_oxygens_on_Hf": 0.55}, "V": {"effective_coordination_number": 3.81, "oxygen_bond_angstrom": 1.721, "share_of_its_oxygens_on_Si": 0.25, "share_of_its_oxygens_on_Hf": 0.38}}, "Si_O_Si_bridges": 45, "oxygens_on_one_Si": 6, "O_O_bonds": 0}, "structure_from_the_learned_potentials": {"cell_angstrom": [10.5, 10.5, 29.0], "elements": "O Si O O O Si Si Si Si O O Si O O O O Si O O O O O O Si O Si O O O O O Si O O O O Si O O Si O O Si O Si Si O O O Si Si Si Si O Si Si O Si O O O Si Si O O O O O O O O O O Hf O O O Hf Hf Hf O O O Hf O O O O Hf Hf Hf Hf O Hf Hf O O O O O Hf Hf O O O Hf Hf Hf O O O O O O O Hf O O O O O O O Hf O O Hf Hf Hf O O Hf O O O O Hf O O O O O O Hf V O Ca Ca O Ca O Ca O O O O V Ca O O Ca O O", "tags": "1001110111111100000110001101011101111010101110000101000111010000011100012222111221212111111121221122212122212222111211122112121221112211221122121111111111111111111", "positions_angstrom": [[4.898, 9.696, 12.782], [4.524, 10.298, 5.923], [1.972, 4.996, 6.469], [3.386, 0.285, 9.76], [1.806, 3.568, 10.766], [2.039, 2.889, 12.238], [3.104, 3.962, 7.039], [9.346, 6.249, 11.973], [5.668, 9.004, 11.54], [0.862, 8.332, 10.548], [0.666, 2.717, 13.088], [0.454, 8.616, 12.11], [2.944, 1.511, 12.028], [7.264, 3.165, 10.695], [4.598, 0.019, 7.561], [3.506, 0.895, 5.26], [0.924, 6.164, 6.934], [7.426, 4.479, 6.316], [9.435, 8.549, 8.633], [10.4, 4.705, 14.717], [4.16, 2.886, 10.138], [1.912, 10.171, 6.864], [0.801, 6.593, 8.503], [9.848, 1.529, 6.267], [10.334, 7.258, 12.761], [9.938, 3.85, 13.44], [3.828, 8.836, 5.699], [8.018, 1.134, 12.117], [4.62, 3.964, 6.372], [10.459, 10.229, 15.132], [3.578, 5.375, 11.087], [10.4, 7.535, 9.476], [3.237, 8.404, 8.217], [5.507, 5.067, 12.75], [7.878, 6.362, 12.688], [3.312, 6.208, 13.807], [4.007, 1.399, 10.737], [7.57, 10.186, 7.516], [9.843, 4.727, 12.077], [2.565, 8.672, 6.743], [7.291, 9.205, 11.497], [9.697, 3.078, 6.674], [6.766, 2.108, 11.834], [5.535, 7.425, 11.97], [6.453, 6.1, 11.93], [2.15, 1.126, 6.143], [9.974, 0.565, 7.58], [9.91, 5.659, 6.55], [6.497, 2.114, 6.903], [3.186, 4.175, 10.061], [7.138, 0.727, 6.333], [8.469, 10.299, 11.388], [8.919, 4.444, 7.022], [8.658, 4.427, 8.64], [4.135, 9.626, 8.846], [7.292, 4.352, 9.586], [5.18, 9.055, 9.955], [3.871, 5.189, 12.716], [6.092, 4.233, 8.518], [5.558, 1.15, 11.168], [2.488, 2.455, 7.038], [8.942, 10.105, 8.398], [6.124, 3.7, 6.975], [1.508, 7.546, 6.26], [8.492, 1.073, 5.488], [6.883, 5.673, 10.434], [8.75, 0.223, 9.858], [9.4, 6.658, 10.407], [3.309, 4.565, 8.504], [6.03, 0.002, 5.387], [0.724, 1.404, 5.41], [3.099, 3.776, 13.124], [3.671, 2.689, 21.922], [5.421, 3.806, 22.204], [0.174, 5.216, 21.722], [5.414, 5.177, 23.673], [9.151, 7.595, 16.461], [7.217, 0.177, 19.62], [7.119, 5.485, 19.582], [7.174, 1.223, 23.313], [7.172, 10.466, 21.731], [8.965, 1.338, 19.83], [1.92, 10.426, 23.685], [5.522, 2.748, 18.323], [7.169, 7.94, 21.914], [7.31, 9.346, 18.029], [1.97, 9.26, 20.013], [3.783, 9.311, 18.06], [1.942, 8.348, 18.121], [3.77, 0.182, 19.576], [10.474, 5.332, 19.592], [2.206, 2.791, 18.198], [3.66, 5.217, 21.722], [8.844, 2.778, 18.34], [8.925, 3.804, 22.206], [8.918, 5.179, 23.674], [2.021, 1.322, 19.761], [5.451, 4.052, 20.057], [8.927, 10.427, 23.683], [5.422, 10.427, 23.686], [5.419, 9.057, 22.214], [3.775, 5.38, 19.551], [3.668, 10.465, 21.73], [5.507, 9.323, 20.004], [0.174, 2.69, 21.924], [3.665, 6.468, 23.307], [1.922, 3.807, 22.21], [0.219, 0.311, 19.592], [0.173, 10.467, 21.726], [0.168, 7.941, 21.917], [5.425, 2.37, 23.733], [1.914, 7.62, 23.737], [8.882, 3.996, 20.096], [5.628, 8.182, 16.099], [7.124, 0.689, 14.971], [3.673, 1.22, 23.313], [5.447, 1.365, 19.869], [0.478, 7.022, 18.66], [3.076, 6.696, 18.236], [1.924, 2.369, 23.74], [5.419, 7.617, 23.735], [0.158, 9.518, 18.061], [6.158, 2.517, 13.263], [7.166, 6.47, 23.302], [1.863, 4.287, 19.83], [7.164, 5.216, 21.718], [5.609, 8.132, 18.113], [8.92, 9.058, 22.21], [0.174, 1.218, 23.314], [2.609, 0.248, 15.004], [7.255, 6.798, 18.019], [9.068, 8.003, 18.413], [7.176, 2.691, 21.92], [8.915, 7.62, 23.734], [0.232, 1.862, 18.03], [8.858, 6.554, 19.906], [1.917, 9.058, 22.21], [3.667, 7.94, 21.923], [3.811, 1.564, 17.953], [7.165, 4.126, 18.082], [1.918, 5.178, 23.684], [8.923, 2.37, 23.74], [8.933, 9.336, 20.09], [0.167, 6.472, 23.307], [7.299, 2.342, 15.023], [8.574, 3.102, 13.765], [8.621, 5.419, 16.29], [7.722, 9.125, 15.72], [5.96, 2.858, 15.917], [4.213, 8.158, 14.397], [7.174, 1.549, 18.092], [4.536, 1.16, 14.019], [8.609, 2.685, 16.21], [3.888, 4.089, 18.058], [1.911, 3.261, 16.328], [1.645, 9.034, 13.12], [1.444, 9.561, 14.851], [1.894, 5.32, 15.529], [5.366, 6.616, 19.605], [10.011, 4.509, 17.848], [0.253, 2.001, 15.654], [9.808, 9.758, 12.101], [1.932, 8.26, 15.932]]}, "structure_after_r2SCAN": {"cell_angstrom": [10.5, 10.5, 29.0], "elements": "O Si O O O Si Si Si Si O O Si O O O O Si O O O O O O Si O Si O O O O O Si O O O O Si O O Si O O Si O Si Si O O O Si Si Si Si O Si Si O Si O O O Si Si O O O O O O O O O O Hf O O O Hf Hf Hf O O O Hf O O O O Hf Hf Hf Hf O Hf Hf O O O O O Hf Hf O O O Hf Hf Hf O O O O O O O Hf O O O O O O O Hf O O Hf Hf Hf O O Hf O O O O Hf O O O O O O Hf V O Ca Ca O Ca O Ca O O O O V Ca O O Ca O O", "tags": "1001110111111100000110001101011101111010101110000101000111010000011100012222111221212111111121221122212122212222111211122112121221112211221122121111111111111111111", "positions_angstrom": [[5.058, 9.691, 12.792], [4.524, 10.298, 5.923], [1.972, 4.996, 6.469], [3.393, 0.28, 9.727], [1.891, 3.515, 10.672], [2.153, 2.804, 12.119], [3.104, 3.962, 7.039], [9.46, 6.253, 11.919], [5.758, 9.006, 11.512], [0.91, 8.364, 10.463], [0.721, 2.585, 12.871], [0.552, 8.64, 12.026], [3.026, 1.435, 11.955], [7.302, 3.11, 10.623], [4.598, 0.019, 7.561], [3.506, 0.895, 5.26], [0.924, 6.164, 6.934], [7.426, 4.479, 6.316], [9.435, 8.549, 8.633], [10.701, 4.597, 14.457], [4.262, 2.858, 10.122], [1.912, 10.171, 6.864], [0.801, 6.593, 8.503], [9.848, 1.529, 6.267], [10.432, 7.29, 12.7], [10.113, 3.816, 13.204], [3.828, 8.836, 5.699], [8.103, 1.141, 12.066], [4.62, 3.964, 6.372], [10.743, 10.086, 14.936], [3.687, 5.347, 11.05], [10.415, 7.555, 9.448], [3.237, 8.404, 8.217], [5.591, 5.042, 12.759], [8.009, 6.285, 12.686], [3.398, 6.161, 13.75], [4.093, 1.356, 10.703], [7.57, 10.186, 7.516], [10.059, 4.763, 11.889], [2.565, 8.672, 6.743], [7.388, 9.189, 11.43], [9.697, 3.078, 6.674], [6.792, 2.034, 11.731], [5.686, 7.416, 11.985], [6.557, 6.055, 11.947], [2.15, 1.126, 6.143], [9.974, 0.565, 7.58], [9.91, 5.659, 6.55], [6.497, 2.114, 6.903], [3.278, 4.143, 10.042], [7.138, 0.727, 6.333], [8.55, 10.3, 11.36], [8.919, 4.444, 7.022], [8.658, 4.427, 8.64], [4.135, 9.626, 8.846], [7.303, 4.329, 9.573], [5.185, 9.023, 9.95], [3.941, 5.126, 12.681], [6.092, 4.233, 8.518], [5.667, 1.044, 10.991], [2.488, 2.455, 7.038], [8.942, 10.105, 8.398], [6.124, 3.7, 6.975], [1.508, 7.546, 6.26], [8.492, 1.073, 5.488], [6.941, 5.643, 10.441], [8.816, 0.247, 9.842], [9.398, 6.722, 10.381], [3.309, 4.565, 8.504], [6.03, 0.002, 5.387], [0.724, 1.404, 5.41], [3.161, 3.718, 13.007], [4.494, 2.546, 21.417], [6.244, 3.663, 21.699], [0.997, 5.073, 21.217], [6.237, 5.034, 23.168], [9.898, 7.42, 15.934], [8.024, 0.014, 19.126], [7.939, 5.355, 19.118], [7.997, 1.08, 22.808], [7.994, 10.323, 21.226], [9.761, 1.21, 19.368], [2.743, 10.284, 23.18], [6.304, 2.623, 17.883], [7.991, 7.797, 21.409], [8.111, 9.204, 17.51], [2.793, 9.115, 19.534], [4.589, 9.199, 17.529], [2.758, 8.225, 17.686], [4.572, 0.052, 19.069], [11.269, 5.186, 19.06], [3.011, 2.677, 17.712], [4.482, 5.074, 21.217], [9.62, 2.634, 17.872], [9.747, 3.662, 21.701], [9.74, 5.037, 23.168], [2.835, 1.181, 19.249], [6.281, 3.934, 19.582], [9.749, 10.284, 23.178], [6.244, 10.285, 23.181], [6.241, 8.915, 21.708], [4.588, 5.249, 19.079], [4.491, 10.322, 21.224], [6.314, 9.18, 19.497], [0.996, 2.547, 21.419], [4.487, 6.325, 22.802], [2.744, 3.664, 21.705], [1.005, 0.192, 19.109], [0.996, 10.324, 21.22], [0.99, 7.798, 21.412], [6.248, 2.227, 23.228], [2.736, 7.477, 23.232], [9.699, 3.863, 19.592], [6.389, 7.953, 15.667], [7.474, 0.54, 14.679], [4.495, 1.078, 22.808], [6.207, 1.218, 19.393], [1.302, 6.802, 17.985], [3.91, 6.588, 17.785], [2.747, 2.227, 23.235], [6.242, 7.474, 23.23], [0.969, 9.374, 17.602], [6.201, 2.405, 13.158], [7.989, 6.327, 22.797], [2.658, 4.161, 19.32], [7.987, 5.073, 21.213], [6.405, 7.979, 17.655], [9.742, 8.915, 21.704], [0.996, 1.076, 22.808], [2.74, 0.396, 14.806], [8.057, 6.666, 17.564], [9.88, 7.864, 17.87], [7.998, 2.548, 21.414], [9.737, 7.477, 23.229], [1.004, 1.742, 17.571], [9.708, 6.434, 19.388], [2.74, 8.915, 21.705], [4.49, 7.798, 21.418], [4.608, 1.416, 17.37], [7.958, 4.005, 17.608], [2.741, 5.035, 23.179], [9.745, 2.228, 23.235], [9.742, 9.2, 19.573], [0.99, 6.329, 22.802], [7.795, 2.186, 14.737], [8.607, 3.33, 13.478], [8.978, 5.328, 15.851], [8.444, 8.993, 15.165], [6.543, 2.782, 15.698], [4.674, 7.923, 14.255], [7.961, 1.419, 17.668], [4.962, 1.087, 14.418], [9.252, 2.388, 15.716], [4.689, 3.94, 17.624], [2.58, 3.299, 15.938], [1.832, 9.071, 12.907], [1.771, 9.542, 14.633], [1.951, 5.467, 15.539], [6.185, 6.473, 19.137], [10.731, 4.396, 17.311], [0.974, 1.953, 15.249], [9.878, 9.757, 12.095], [2.554, 8.255, 15.562]]}, "run_times": ["melt and quench of 2 cells with the learned potential PET-MAD, 64 runs (163 atoms): 2,409 to 5,309 s each on 4 vCPUs (AMD EPYC, Intel Xeon).", "r²SCAN relaxation, 127 runs (163 atoms): 123 to 1,104 s each on 16 vCPUs (AMD EPYC, Intel Xeon).", "HSE06 single point, 4 runs (163 atoms): 705 to 958 s each on 16 vCPUs (AMD EPYC, Intel Xeon)."]}